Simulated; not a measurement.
{"formula": "Ru2Re(NH3)10Cl10", "space_group": "C2/m", "property": "refractive index and optical absorption", "method": {"name": "r²SCAN+rVV10 by independent particles, moved to HSE06's gap, without excitons, local fields, phonons or spin–orbit coupling", "program": "dft", "known_error": "We have no test on magnets, and in our tests on 54 other crystals with direct gaps over 1.2 eV, it missed the refractive index measured below the gap by 3% on average."}, "notes": ["Spin–orbit coupling, which is left out, may change the gap and this spectrum.", "The onsets share the error of HSE06's gap. In our one test on a magnet of a 4d or 5d metal HSE06's gap was about 2 eV wider than the measured one, and in 44 magnetic insulators of 3d metals it missed by 0.7 eV on average.", "The remaining notes are on the crystal's structure and ground state.", "Without a U, the gap in r²SCAN+rVV10 of a compound with moments on an open d shell can be several times too narrow.", "The magnetic orders were compared without spin–orbit coupling, which is strong on Re, and can change which is lowest.", "r²SCAN+rVV10 can choose the wrong magnetic order, or give one to a crystal that really has none."], "caution": "Some of these results are doubtful; see the notes after them.", "structure": {"cell": {"a": 11.054, "b": 7.986, "c": 13.282, "beta": 99.98}, "sites": [["Ru", "4i", 0.3272, 0, 0.6976], ["Re", "2a", 0, 0, 0], ["N", "4i", 0.5029, 0, 0.7879], ["N", "8j", 0.1127, 0.3101, 0.3942], ["N", "8j", 0.2347, 0.3141, 0.2098], ["H", "4i", 0.4329, 0, 0.2599], ["H", "8j", 0.0199, 0.3984, 0.8349], ["H", "8j", 0.0205, 0.2867, 0.3805], ["H", "8j", 0.1334, 0.344, 0.4696], ["H", "8j", 0.1559, 0.1983, 0.3882], ["H", "8j", 0.1825, 0.3003, 0.1389], ["H", "8j", 0.1794, 0.1544, 0.8022], ["H", "8j", 0.2589, 0.3008, 0.7559], ["Cl", "4g", 0, 0.2944, 0], ["Cl", "4i", 0.0114, 0, 0.1807], ["Cl", "4i", 0.1337, 0, 0.5946], ["Cl", "4i", 0.2159, 0, 0.0225], ["Cl", "4i", 0.319, 0, 0.3763]], "relaxed_in": "r²SCAN+rVV10", "starting_structure": "a calculated one from the Materials Project"}, "values": {"refractive_index_at_long_wavelengths": 1.78, "electronic_permittivity": 3.16, "refractive_index_at_589_nm": 1.82, "refractive_index_at_589_nm_by_polarisation": {"along b": 1.79, "at 20° from c": 1.8, "at 30° from a": 1.86}, "birefringence_at_long_wavelengths": 0.067, "birefringence_at_589_nm": 0.076, "abbe_number": null, "onset_of_direct_absorption_at_1_per_μm_eV": 2.45, "onset_above_band_gap_eV": 0.06, "onset_of_direct_absorption_at_10_per_μm_eV": 3.82, "direct_absorption_at_589_nm_per_μm": 0, "efficiency_of_an_ideal_solar_cell_0.5_μm_thick_by_direct_absorption_percent": 5.8}, "ground_state": {"method": "r²SCAN+rVV10", "program": "dft", "energy_above_hull_meV_per_atom": 36, "magnetic_order": "antiferromagnetic"}, "notes_on_the_results": {"notes": ["Every transition is moved up by 1.63 eV, which makes the least direct gap 2.40 eV, as in HSE06. That is also its band gap, to within 0.02 eV.", "The transition across r²SCAN+rVV10's least direct gap is forbidden or nearly so: its Kane energy 2|p|²/m is under 0.01 eV. No transition at that point up to 3.0 eV higher has a mean Kane energy of 1 eV.", "Some polarisation reaches 1 per μm at 2.41 eV, and each has done so by 2.84 eV. But they don't all reach it at once until 3.73 eV.", "Up to 9 eV, the mean ε₂, smoothed by 0.1 eV, has 5 peaks, of which the lowest in energy and the most prominent are 0.32 at 3.8 eV, 1.5 at 5.8 eV, 3.0 at 7.9 eV and 3.3 at 8.7 eV.", "The mean index doesn't rise from 656 nm to 486, where it is 1.81 and 1.80, so it has no Abbe number.", "Sunlight (AM1.5G) offers 7.7 mA/cm² above the band gap of 2.39 eV, of which a film 500 nm thick on a mirror, with no reflection at its front, absorbs 3.1. With only the radiative loss of a perfect absorber with that gap, a film's efficiency would be 5.8%. That is as uncertain as the absorption near the edge.", "The shift exceeds the gap that it corrects, so the strength of the absorption near the edge is uncertain. Where that absorption is strong, the index is uncertain too, even at long wavelengths. In a magnet one shift for all transitions is crude, and those within an ion's own shell, which colour many such crystals, are missing. If p, d or f levels of Re form a band edge, spin–orbit coupling mixes them, which can brighten a weak or forbidden transition, though not one that parity forbids, and can shrink the spread between polarisations."]}, "run_times": {"this_property": ["HSE06 single point with band energies (106 atoms, 6 k-points, bands at 6 k-points, spin-polarised): 2.4 min on 32 vCPUs (AMD EPYC).", "r²SCAN+rVV10 single point with independent-particle optics (106 atoms, 36 k-points, 496 bands, k·p interpolation between the k-points, spin-polarised): 3.7 min on 16 vCPUs (AMD EPYC).", "r²SCAN+rVV10 single point with independent-particle optics (106 atoms, 36 k-points, 1 k-point for the optics, 158 empty bands, spin-polarised): 4.3 min on 16 vCPUs (Intel Xeon).", "Together these used 3.4 vCPU-hours."]}}